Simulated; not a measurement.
{"formula": "MgCr6Ge6", "space_group": "Amm2", "property": "magnetic moments under pressure", "method": {"name": "r²SCAN, from cells of slightly less and more volume with the shape and atoms relaxed, at 0 K", "program": "dft", "known_error": "In our tests of r²SCAN on three strongly magnetic metals, the net moment's fall with pressure was within 12% of the measured one in two of them, but three times too small in YFe₂, and in 29 crystals whose d ln m/d ln V was 1 or more, another meta-GGA found no magnetic order in half, and typically differed by a factor of two in the rest."}, "notes": ["r²SCAN can give V, Cr or Mn moments that are too large, or that the real metal lacks, and may then make it far too soft. In one test, on ten metals in which a third or more of the atoms were of those elements and had at least 1 μB, three bulk moduli were 24 to 43% below the measured ones, and the rest within 18%.", "The remaining notes are on the crystal's structure and ground state.", "r²SCAN puts the magnetic metals Cr, Fe and Co too low in energy beside many of their compounds, so one that has been made can seem unstable, most of all where that element is among its competing phases.", "r²SCAN can give a metal moments that are too large, or that the real one lacks, and can choose the wrong order.", "r²SCAN's large moments on Cr made several metals' volumes over 5% too large in our tests."], "caution": "The crystal's structure or ground state is in some doubt; see the notes after the results.", "structure": {"cell": {"a": 8.219, "b": 9.368, "c": 5.211}, "sites": [["Mg", "2a", 0, 0, 0], ["Cr", "4c", 0.2505, 0, 0.4716], ["Cr", "8f", 0.2505, 0.243, 0.2538], ["Ge", "4c", 0.338, 0, 0.973], ["Ge", "4d", 0, 0.1643, 0.5048], ["Ge", "4e", 0.5, 0.1648, 0.5098]], "relaxed_in": "r²SCAN", "starting_structure": "a guess, made by putting other elements into another crystal's structure, and relaxing or resizing it with learned potentials"}, "values": {"log_moment_slope_with_log_volume": 1.44, "hydrostatic_bulk_modulus_GPa": 86.4}, "ground_state": {"method": "r²SCAN", "program": "dft", "energy_above_hull_meV_per_atom": 13, "magnetic_order": "antiferromagnetic"}, "notes_on_the_results": {"notes": ["With 2% less and more volume (steps of 0.02 in ln V), and the shape and atoms relaxed, in the same magnetic order, the pressure changes by +1.81 and −1.65 GPa, which is a bulk modulus of 86.4 GPa. Each 1% of volume changes a by 0.20%, b by 0.43% and c by 0.37%.", "The integral of the spin density's size, which is 1.48 μB per atom, changes by −2.95% when squeezed and by +2.79% when stretched, so d ln m/d ln V is 1.44.", "The remaining notes are on the crystal's structure and ground state.", "The crystal's relaxation began in space group P6/mmm with 13 atoms in the primitive cell, and didn't keep that symmetry.", "A non-collinear magnetic order, of which none was calculated, is likely to be lower."]}, "run_times": {"this_property": ["r²SCAN relaxation in a fixed cell, 6 runs (26 atoms, 224 k-points, spin-polarised): from 86 s (2 steps) to 6.3 min (5 steps) on 16 vCPUs (Intel Xeon), summing to 21 min."]}}